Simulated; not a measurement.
{"formula": "InS", "space_group": "R-3m", "property": "band gap", "method": {"name": "HSE06, without phonons or spin–orbit coupling, but for the values that name the coupling", "program": "dft", "known_error": "In our tests on 27 semiconductors to which it gave under 1 eV, HSE06 missed the measured gap by 0.2 eV on average."}, "notes": ["Coordinates of k are in the reciprocal axes of the conventional cell."], "caution": "The crystal's structure or ground state is in some doubt; see the notes after the results.", "values": {"band_gap_eV": 0.7, "gap_type": "indirect", "valence_top_at": "zone-boundary point k = (0, 0, 1.5)", "conduction_bottom_at": "zone-boundary point k = (0.5, 0, 0.5)", "least_direct_gap_eV": 1.38, "least_direct_gap_at": "zone-boundary point k = (0, 0, 1.5)", "band_gap_with_spin_orbit_eV": 0.69}, "measured": ["Measured on InS (β, orthorhombic, Pnnm): band gap 2.07 eV (indirect).", "Measured on InS (Pnnm): band gap 1.9 eV (single crystal, 300 K, optical measurements).", "Measured on InS (orthorhombic, Pnnm): band gap 2.11 eV (single crystal, 10 K, optical absorption).", "Measured on InS (orthorhombic, Pnnm): smallest direct gap 2.58 eV (single crystal, 10 K, optical absorption).", "Measured on InS (Pnnm): smallest direct gap 2.45 eV (single crystal, 290 K, electroreflectance).", "Measured on InS (β, orthorhombic): smallest direct gap 2.58 eV."], "structure": {"cell": {"a": 3.853, "c": 22.187}, "sites": [["In", "3a", 0, 0, 0], ["In", "3b", 0, 0, 0.5], ["S", "6c", 0, 0, 0.2322]], "relaxed_in": "r²SCAN", "starting_structure": "a calculated one from the Alexandria database"}, "ground_state": {"method": "r²SCAN", "program": "dft", "energy_above_hull_meV_per_atom": 107, "band_gap_eV": 0.38, "magnetic_order": "none"}, "notes_on_the_results": {"notes": ["The gap with spin–orbit coupling is HSE06's, less the 0.01 eV that the coupling takes from the gap in r²SCAN on this structure.", "The remaining notes are on the crystal's structure and ground state.", "The crystal lies 107 meV per atom above another structure of this formula, one built by analogy with a form of InSe, in space group P6_3/mmc.", "Another structure of this formula, a measured one (COD 1540925) in space group Pnnm, lies 102 meV per atom below the crystal."]}, "run_times": {"this_property": ["HSE06 single point with band energies (4 atoms, 196 k-points, bands at 4 k-points): 16 s on 16 vCPUs (Intel Xeon).", "r²SCAN+SOC single point with band energies (4 atoms, 196 k-points, with a search for the band edges over many further k-points): 11 s on 16 vCPUs (Intel Xeon).", "Together these used 7.2 vCPU-minutes.", "Of these, the runs added for a study of the band edges with spin–orbit coupling (methods run: r²SCAN+SOC) used 2.9 vCPU-minutes.", "A calculation may also rest on runs that weren't added for it."]}}